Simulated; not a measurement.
{"material": "amorphous Si₆₉Ta₂₁Ti₁₀ oxynitride with 29% N", "family": "silicate, aluminate and oxynitride glasses", "design": {"Al": 0, "Mg": 0, "Sr": 0, "La": 0, "Y": 0, "Sc": 0, "Ta": 21, "Ti": 10, "nitrogen": 29}, "nominal_atomic_percent": {"Si": 24.31, "Ta": 7.4, "Ti": 3.52, "O": 45.99, "N": 18.78}, "method": "A learned potential (a NEP fitted to r²SCAN) cooled 16 melts of about 401 atoms from 3916 K at 7 K/ps in LAMMPS. Anions were kept from pairing in the melts, and any percentage of N in the name is of the anions. The densities and neighbours are the potential's, at 300 K, over the 16 that stayed amorphous. The mean coordination counts the anions around a cation, which lie within 2.1 Å of Si, 2.6 Å of Ta and 2.55 Å of Ti, or 0.1 Å more for nitrogen. The neighbours are counted in the same way. The rest are means over small cells, which the potential quenched faster. r²SCAN in the DFT code relaxed the atoms without spin, in a cell whose volume the potential had set, and HSE06 was run on the result. A gap lies between a cell's highest filled and lowest empty levels at Γ, so tail and defect states count. The formation energy is from the elements' crystals and O₂ and N₂ molecules, with no correction. The quench is many orders of magnitude faster than any real melt's, and the glass has no hydrogen or pores, so a deposited film may be denser or lighter. This composition may crystallise, unmix or lose nitrogen when it is really melted.", "check_against_measurements": {"summary": "This method's density was compared with 56 measurements on bulk silicate, aluminate and oxynitride glasses, of which 23 were new after the potential's last refit. It was 4% low on average and 11% low at worst, in the only glass with Ta, and a change between two glasses was off by 3.7% (root mean square). Only one glass had Ti, and every one with nitrogen also had Mg, Sr, Sc, Y or La. The number density is the same quantity over the known mean mass, so it has the same errors. No deposited film was compared, and nor was any gap, formation energy or coordination number.", "properties": {"density": {"bar": "met", "least_change_taken_as_resolved": "8%"}, "number density": {"bar": "met", "least_change_taken_as_resolved": "8%"}}}, "density_g_per_cm3": {"mean": 3.795, "standard_error": 0.017}, "atoms_per_nm3": {"mean": 71.676, "standard_error": 0.319}, "mean_coordination": {"mean": 4.289, "standard_error": 0.009}, "formation_energy_ev_per_atom": {"mean": -2.309, "standard_error": 0.016}, "r2scan_gap_ev": {"mean": 2.431, "standard_error": 0.086}, "hse06_gap_ev": {"mean": 3.411, "standard_error": 0.067}, "each_glass_density_g_per_cm3": [3.802, 3.789, 3.852, 3.721, 3.686, 3.844, 3.817, 3.786, 3.824, 3.921, 3.827, 3.736, 3.838, 3.84, 3.667, 3.766], "neighbours": {"Si": {"O": {"number": 2.639, "distance_angstrom": 1.635}, "N": {"number": 1.362, "distance_angstrom": 1.729}}, "Ta": {"O": {"number": 2.968, "distance_angstrom": 1.986}, "N": {"number": 2.118, "distance_angstrom": 2.031}}, "Ti": {"O": {"number": 2.929, "distance_angstrom": 1.928}, "N": {"number": 1.677, "distance_angstrom": 1.976}}}, "small_cells": {"asked": 6, "relaxed": 6, "with_hse06": 6, "whose_relaxation_ended_early": 0, "with_crystalline_order": 0}, "run_times": ["a learned potential's quench at 7 K/ps in LAMMPS, 4 melts to a run, 4 runs (400 to 403 atoms): 3,385 to 4,172 s each on 4 vCPUs (AMD EPYC).", "a learned potential's quench of 6 small cells in LAMMPS (82 atoms): 286 s on 4 vCPUs (AMD EPYC).", "r²SCAN relaxation, 6 runs (77 to 82 atoms): 43 to 159 s each on 16 vCPUs (Intel Xeon).", "r²SCAN single point, 6 runs (77 to 82 atoms): 9 to 13 s each on 16 vCPUs (Intel Xeon).", "HSE06 single point, 6 runs (77 to 82 atoms): 20 to 73 s each on 16 vCPUs (Intel Xeon)."]}